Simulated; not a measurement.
{"formula": "Zr3Zn3N", "space_group": "Fd-3m", "property": "optical response and colour of a metal", "method": {"name": "r²SCAN", "program": "dft", "known_error": "In our tests on 21 metals, its reflectance near 633 nm missed the measured one by 4 percentage points in the median, but by 19 to 28 in copper, TiN and AuAl₂, and in an earlier test by 38 in VN."}, "notes": ["The spectrum is that of independent particles, without local fields or spin–orbit coupling. The free electrons' damping isn't calculated, but taken as 0.1 eV. The transitions between bands are smeared by 0.1 eV, and their lifetimes, which would smooth peaks and dips, are left out.", "A reflectance is a flat surface's at normal incidence, and the colour is that of its mirror reflection in daylight. They and ε are means over polarisations. The film is free-standing and has that mean ε, and the sunlight is AM1.5G. The sphere is far smaller than the wavelength, and a value for a range is a mean over photon energy. The dip is the lowest clear local minimum from 390 to 750 nm, and its place is only rough.", "The lowest plasmon is taken as the first energy at which ε₁ rises through zero with an ε₂ under 2, or under 5 if that zero is sharp. The strongest peak of energy loss can lie far higher. Over 8 eV ε₁ often grazes zero, so the plasmon can be many eV wide, and another zero could have counted. Its energy hasn't been tested against measurement."], "values": {"unscreened_plasma_energy_of_free_electrons_eV": 1.93, "lowest_plasmon_eV": 15.26, "interband_onset_eV": null, "reflectance_percent": {"450 nm": 34, "550 nm": 48, "633 nm": 52, "650 nm": 53}, "permittivity_at_633_nm": {"ε1": -0.14, "ε2": 18}, "dip_in_reflectance": {"wavelength_nm": 440, "reflectance_percent": 34}, "interband_ε2": {"0.5 eV": 63, "0.75 eV": 54, "1 eV": 42, "1.25 eV": 25, "1.5 eV": 21, "2 eV": 17, "3 eV": 12, "5 eV": 8.7}, "plasmonic_quality_−ε1/ε2_at_633_nm": 0.01, "colour_CIELAB": {"L*": 75, "a*": -2, "b*": 13, "C*": 13}, "sunlight_absorbed_by_an_opaque_piece_percent": 46, "daylight_through_a_10_nm_film_percent": 30, "absorption_of_a_small_sphere_in_water_um2_per_um3": {"400 to 700 nm": 16, "700 to 1350 nm": 5.8}, "mean_interband_ε2_from_800_to_2500_nm": 40}, "structure": {"origin_choice": 2, "cell": {"a": 12.082}, "sites": [["Zr", "48f", 0.4376, 0.125, 0.125], ["Zn", "16c", 0, 0, 0], ["Zn", "32e", 0.2051, 0.2051, 0.2051], ["N", "16d", 0.5, 0.5, 0.5]], "relaxed_in": "r²SCAN", "starting_structure": "a calculated one from the Materials Project"}, "ground_state": {"method": "r²SCAN", "program": "dft", "energy_above_hull_meV_per_atom": 0, "magnetic_order": "none"}, "notes_on_the_results": {"notes": ["The mean ε₁ first rises through zero at 0.21 eV, but with an ε₂ of 145 that is too damped to count as a plasmon. The lowest zero that is sharp, or has little loss, is the plasmon at 15.26 eV.", "Up to 8 eV, the mean ε₂ of the transitions between bands has local peaks of 15 at 3.3 eV and 12 at 5.6 eV. It is already over 1 at 0.3 eV, the lowest energy that is looked at, so no onset is given. A clear window, in which it stays under 1 just above the plasmon, is looked for only where the plasmon lies under 5 eV.", "Between 0.5 and 5 eV, a small sphere of it in water absorbs with its most prominent peak at 4.84 eV, where its cross-section for each volume is 50 μm² per μm³ and ε is 0.37 + 8.5i. The sphere's plasmon needs ε₁ near −3.5 and a small ε₂."]}, "run_times": {"this_property": ["r²SCAN single point with independent-particle optics (28 atoms, 5×5×5 k-mesh, 192 empty bands): 17 min on 16 vCPUs (Intel Xeon)."]}}